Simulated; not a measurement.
{"step": "BH2OC(CH3)(CHC(CH3)(O))* → acac* + BH2*", "abbreviations": {"acac": "acetylacetonate, C5H7O2"}, "face": "Ru(10-11)", "about": "Part of a network of reactions for the thermal atomic layer deposition of Ru on itself. The slab was cut from the crystal at rev-vdW-DF2's lattice (a = 2.711, c = 4.276 Å), and is 6.5 Å thick, with its lowest 50% of atoms held. In rev-vdW-DF2 its surface energy is 10% above that of the lowest face that was tried, (0001). In rev-vdW-DF2's tests of this slab with Cl, CO and an adatom, a finer k-mesh than the energies' moved an energy of adsorption by up to 0.02 eV (1.0%), a wider cell (where the site was the same) by 0.008 eV (0.4%), and more held layers by 0.09 eV (4.8%), where the percentages are of those energies' mean size.", "method": "Plane-wave PAW DFT in our DFT code. rev-vdW-DF2 made the structures and vibrations, from starts that learned potentials proposed, and r²SCAN+rVV10, optB88-vdW and RPBE are single points on those structures. optB88-vdW is close kin to rev-vdW-DF2, so their agreement shows little, and RPBE has no dispersion, so it binds large fragments too weakly. A star marks what is adsorbed. Each fragment is alone in its cell on a clean face, where a film that grows is crowded and rough. Energies are electronic, with no zero-point energy unless they say so. The slab is Ru56, with its lowest 28 atoms held, in a cell of 0.93 nm² by 25 Å, with a dipole correction. Its k-mesh is 2×2 shifted for structures and 3×3 for energies, which are extrapolated from a Gaussian smearing of 0.2 eV. Each energy had a search for lower electronic states. rev-vdW-DF2's also tested for a magnet, and the other methods have spin only where it found one. Wavenumbers are with the slab held still, so by the reduced mass the stretch of a bond to one of its atoms is too low, by up to about half where that atom is much the lighter. Reactants and products are each at their lowest found, and apart, from runs that aren't among those timed here. Free molecules and solids were relaxed in rev-vdW-DF2 too, in cells and meshes of their own, and each method has one cutoff for them and the slab. Atoms count as bonded within 1.22 times the sum of their covalent radii plus 0.1 Å, and hollows of different stacking aren't told apart.", "search": "The learned potential PET-MAD began 18 scans and 40 guesses with the bonds half made, and refined the lowest, which it also tried at 24 other places. Another learned potential climbed from 32 copies of the lowest tops. DFT tried 4 of the lowest paths, and a lower one may exist. Moves between sites and conformers are taken to be faster than the step. One calculator jumped between all these structures, which is the likely cause of any warning on its trajectory's energy.", "known_errors": ["Against 15 barriers of small molecules on Ru, Rh, Ir and NiAl, derived from measurements (three are those of functionals that match molecular beams, one of them RPBE), the mean absolute error was 0.41 eV (46% of the mean size) in rev-vdW-DF2, 0.50 (55%) in r²SCAN+rVV10, 0.35 (39%) in optB88-vdW and 0.16 (18%) in RPBE. On average rev-vdW-DF2 put the 7 from the gas 0.56 eV (77%) too low, the 5 splittings on the surface 0.29 eV (31%) too low and the 3 recombinations 0.28 eV (22%) too high. In rev-vdW-DF2, 29 differences between them of over 0.2 eV (0.87 on average) were 58% off, and 86% had the right sign. So rev-vdW-DF2 missed our pass mark (0.2 eV and 25%, with differences under 50% off and 85% right in sign). RPBE met it. Trends between faces are barely tested. No measured case had a halogen, a precursor or a large ligand, or was on Mo or a silicide.", "A random 162 steps were searched again on PET-MAD alone, about three times as hard and from another seed. In rev-vdW-DF2 its top was over 0.1 eV lower (about 14% of a typical barrier) in 24, and that much higher in 11. Only 10 of the lower ones were converged saddles that lead to the products, and those were at most 0.5 eV lower.", "As a test of the program alone, VASP made r²SCAN+rVV10 single points on the same structures for 1099 steps of smaller fragments without spin. Its barriers differed from our DFT code's by a mean 0.004 eV (0.6% of their mean size), and by at most 0.03."], "outcome": "The top is a saddle that was converged on DFT's forces, with a negative curvature along its mode. DFT relaxations from its two sides gave the structures before and after it. Those could stop at 0.05 eV/Å, so either may be a shelf and no true minimum.", "top_above_the_reactants_eV": {"rev-vdW-DF2": 0.78, "r²SCAN+rVV10": 0.79, "optB88-vdW": 0.81, "RPBE": 0.91, "range": "0.13 eV, 16% of their mean size (0.03 eV without RPBE)"}, "top_above_the_free_molecule_eV": {"rev-vdW-DF2": -2.13, "r²SCAN+rVV10": -2.65, "optB88-vdW": -1.94, "RPBE": 0.06, "range": "2.71 eV, 160% of their mean size (0.71 eV without RPBE)", "signs": "differ, but only by RPBE's"}, "reaction_energy_eV": {"rev-vdW-DF2": -0.39, "r²SCAN+rVV10": -0.53, "optB88-vdW": -0.2, "RPBE": -0.24, "range": "0.33 eV, 97% of their mean size (0.33 eV without RPBE)", "signs": "agree"}, "rates": {"about": "By transition-state theory, at kT/h over the highest in free energy of the top and the two sides, with no tunnelling, diffusion or count of equivalent paths. Where two fragments meet, a constant is per site, and is to be multiplied by both coverages. The adsorbate's atoms vibrate harmonically on a rigid slab, with imaginary modes and those under 50 cm⁻¹ raised to that, which understates the entropy of what is loosely bound.", "°C": [200, 300, 400], "forward": {"rev-vdW-DF2_zero_point_change_to_the_top_eV": -0.04, "rev-vdW-DF2_prefactor_over_the_top_at_300_°C_per_s": "2.9e+12", "log10_rate_constant_per_s": {"rev-vdW-DF2": [4.5, 5.9, 6.9], "r²SCAN+rVV10": [4.4, 5.8, 6.9], "optB88-vdW": [4.2, 5.7, 6.7], "RPBE": [3.1, 4.8, 6.0], "range": [1.4, 1.1, 0.9], "range_without_RPBE": [0.3, 0.2, 0.2]}}, "backward": {"rev-vdW-DF2_zero_point_change_to_the_top_eV": 0.06, "rev-vdW-DF2_prefactor_over_the_top_at_300_°C_per_s": "1.3e+13", "log10_rate_constant_per_s": {"rev-vdW-DF2": [-0.1, 2.3, 3.9], "r²SCAN+rVV10": [-1.6, 1.0, 2.8], "optB88-vdW": [1.6, 3.7, 5.1], "RPBE": [0.2, 2.5, 4.1], "range": [3.2, 2.7, 2.3], "range_without_RPBE": [3.2, 2.7, 2.3]}}, "from_the_gas": {"about": "Of an ideal gas that is trapped at every collision, and then either leaves or takes this step, on 15 sites a nm².", "collisions_per_site_and_s_at_10_Pa": [7600.0, 6900.0, 6400.0], "log10_chance_per_collision": {"rev-vdW-DF2": [0.0, 0.0, 0.0], "r²SCAN+rVV10": [0.0, 0.0, 0.0], "optB88-vdW": [0.0, 0.0, 0.0], "RPBE": [-5.8, -5.9, -5.9], "range": [5.8, 5.9, 5.9], "range_without_RPBE": [0.0, 0.0, 0.0]}}}, "in_rev-vdW-DF2": {"apart": {"BH2OC(CH3)(CHC(CH3)(O))*": "B to 2 Ru; H to 1 Ru (×2); C to 1 Ru (×3); O to 1 Ru", "BH2*": "B to 4 Ru; H to 1 Ru (×2)", "acac*": "C to 1 Ru (×3); H to 1 Ru; C to 2 Ru; O to 2 Ru (×2)"}, "along_the_path": {"before": {"eV_against_the_top_on_the_structures_mesh": -0.76, "parting_B1–O4_Å": 1.45, "bonded": "B to 3 Ru; H to 1 Ru; O to 1 Ru; C to 1 Ru (×2); C to 2 Ru; O to 2 Ru"}, "top": {"eV_against_the_top_on_the_structures_mesh": 0.0, "parting_B1–O4_Å": 2.18, "bonded": "B to 2 Ru; H to 1 Ru; O to 1 Ru; C to 1 Ru (×3); O to 2 Ru"}, "after": {"eV_against_the_top_on_the_structures_mesh": -0.37, "parting_B1–O4_Å": 2.89, "bonded": "B to 3 Ru; H to 1 Ru; O to 2 Ru (×2); C to 1 Ru (×2); C to 2 Ru"}}, "at_the_top": {"bonds_to_the_slab_Å": {"B1–Ru(s)": [2.1, 2.21], "H3–Ru(s)": [1.8], "O4–Ru(s)": [2.06], "C5–Ru(s)": [2.2], "C10–Ru(s)": [2.28], "C12–Ru(s)": [2.24], "O17–Ru(s)": [2.1, 2.22]}, "own_bonds_Å": {"B1–H2": 1.2, "B1–H3": 1.33, "O4–C5": 1.38, "C5–C6": 1.52, "C5–C10": 1.46, "C10–C12": 1.46, "C12–C13": 1.52, "C12–O17": 1.39}, "bader_charge_e": -1.1, "bader_charges_e": {"B1": 0.98, "O4": -1.0, "C5": 0.43, "C6": -0.02, "C10": -0.15, "C12": 0.41, "C13": 0.03, "O17": -1.01}, "work_function_eV": {"clean": 5.2, "with_it": 4.46}, "d_band_centre_of_the_bonded_atoms_when_clean_eV": -1.38, "largest_move_of_a_slab_atom_Å": 0.13, "wavenumbers_cm-1": "241i 94 115 135 164 196 213 236 278 297 305 329 343 387 423 464 493 498 527 546 594 620 737 764 796 847 927 965 986 991 1049 1106 1185 1206 1318 1330 1345 1362 1385 1414 1416 1478 1729 2529 2559 2905 2921 2987 3020 3026 3060", "structure_Å": "B1 0.00 0.00 1.53; H2 -0.63 -0.04 2.56; H3 1.18 -0.53 1.81; O4 0.67 2.03 1.95; C5 -0.10 3.17 1.82; C6 0.61 4.33 2.49; H7 0.00 5.24 2.56; H8 1.63 4.58 2.06; H9 0.90 4.00 3.51; C10 -1.55 3.08 1.85; H11 -1.95 2.12 2.22; C12 -2.51 4.18 1.89; C13 -3.52 4.18 3.02; H14 -3.99 3.19 3.14; H15 -3.01 4.43 3.97; H16 -4.31 4.92 2.84; O17 -2.10 5.46 1.54; Ru(s) -0.84 0.46 -0.33; Ru(s) 1.41 -0.85 0.06; Ru(s) 1.45 1.86 0.06; Ru(s) -0.75 3.21 -0.28; Ru(s) -3.45 3.18 0.11; Ru(s) -0.87 5.93 -0.24; Ru(s) -3.53 5.93 0.08"}}, "notes": ["No barrier was sought between the gas and its adsorbed state."], "run_times": ["a search for a fragment's poses with the learned potential PET-MAD (73 atoms): 570 s on 16 vCPUs (AMD EPYC).", "a search for a step's saddles with the learned potential PET-MAD (73 atoms): 351 s on 16 vCPUs (AMD EPYC).", "rev-vdW-DF2 search for a saddle and its ends in our DFT code, with the learned potential PET-MAD choosing the steps, 2 runs (73 atoms): 591 to 744 s each on 16 vCPUs (AMD EPYC).", "rev-vdW-DF2 relaxation of a slab in our DFT code (56 atoms): 27 s on 16 vCPUs (AMD EPYC).", "rev-vdW-DF2 single point on a slab in our DFT code, with a search for lower electronic states, 3 runs (56 to 73 atoms): 19 to 492 s each on 16 vCPUs (AMD EPYC, Intel Xeon).", "r²SCAN+rVV10 single point on a slab in our DFT code, with a search for lower electronic states, 2 runs (56 to 73 atoms): 107 to 177 s each on 16 vCPUs (AMD EPYC, Intel Xeon).", "optB88-vdW single point on a slab in our DFT code, with a search for lower electronic states, 2 runs (56 to 73 atoms): 68 to 97 s each on 16 vCPUs (Intel Xeon).", "RPBE single point on a slab in our DFT code, with a search for lower electronic states, 2 runs (56 to 73 atoms): 29 to 67 s each on 16 vCPUs (AMD EPYC, Intel Xeon).", "searches for saddles and their ends with a learned potential, and not DFT (73 atoms): 17 s on one shared H100.", "rev-vdW-DF2 force constants of an adsorbate by finite differences in our DFT code, 3 runs (73 atoms): 536 to 1,183 s each on 16 vCPUs (AMD EPYC, Intel Xeon)."]}